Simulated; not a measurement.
{"formula": "Nb2GaB", "space_group": "P6_3/mmc", "property": "optical response and colour of a metal", "method": {"name": "r²SCAN", "program": "dft", "known_error": "In our tests on 21 metals, its reflectance near 633 nm missed the measured one by 4 percentage points in the median, but by 19 to 28 in copper, TiN and AuAl₂, and in an earlier test by 38 in VN."}, "notes": ["The spectrum is that of independent particles, without local fields or spin–orbit coupling. The free electrons' damping isn't calculated, but taken as 0.1 eV. The transitions between bands are smeared by 0.1 eV, and their lifetimes, which would smooth peaks and dips, are left out.", "A reflectance is a flat surface's at normal incidence, and the colour is that of its mirror reflection in daylight. They and ε are means over polarisations. The film is free-standing and has that mean ε, and the sunlight is AM1.5G. The sphere is far smaller than the wavelength, and a value for a range is a mean over photon energy. The dip is the lowest clear local minimum from 390 to 750 nm, and its place is only rough.", "The lowest plasmon is taken as the first energy at which ε₁ rises through zero with an ε₂ under 2, or under 5 if that zero is sharp. The strongest peak of energy loss can lie far higher. Over 8 eV ε₁ often grazes zero, so the plasmon can be many eV wide, and another zero could have counted. Its energy hasn't been tested against measurement."], "values": {"unscreened_plasma_energy_of_free_electrons_eV": 3.53, "least_unscreened_plasma_energy_over_polarisations_eV": 3.34, "polarisation_of_plasmon_and_onset": "along c", "lowest_plasmon_eV": 19.64, "interband_onset_eV": null, "reflectance_percent": {"450 nm": 47, "550 nm": 45, "633 nm": 47, "650 nm": 47}, "permittivity_at_633_nm": {"ε1": 7.3, "ε2": 17}, "dip_in_reflectance": {"wavelength_nm": 550, "reflectance_percent": 45}, "interband_ε2": {"0.5 eV": 33, "0.75 eV": 31, "1 eV": 28, "1.25 eV": 25, "1.5 eV": 21, "2 eV": 17, "3 eV": 19, "5 eV": 11}, "colour_CIELAB": {"L*": 74, "a*": 1, "b*": -2, "C*": 2}, "sunlight_absorbed_by_an_opaque_piece_percent": 49, "daylight_through_a_10_nm_film_percent": 25, "width_of_hyperbolic_range_eV": 0.0, "absorption_of_a_small_sphere_in_water_um2_per_um3": {"400 to 700 nm": 10, "700 to 1350 nm": 5.1}, "mean_interband_ε2_from_800_to_2500_nm": 28}, "structure": {"cell": {"a": 3.207, "c": 13.588}, "sites": [["Nb", "4f", "1/3", "2/3", 0.5926], ["Ga", "2c", "1/3", "2/3", 0.25], ["B", "2a", 0, 0, 0]], "relaxed_in": "r²SCAN", "starting_structure": "a calculated one from the Open Quantum Materials Database"}, "ground_state": {"method": "r²SCAN", "program": "dft", "energy_above_hull_meV_per_atom": 110, "magnetic_order": "none"}, "notes_on_the_results": {"notes": ["The free electrons' plasma energy is 3.53 eV (3.3 across c and 3.9 along c). The plasmon is given for light polarised along c, where the crystal conducts best. That polarisation's ε₁ first rises through zero at 0.69 eV, but with an ε₂ of 23 that is too damped to count as a plasmon. The lowest zero that is sharp, or has little loss, is the plasmon at 19.64 eV.", "Up to 8 eV, the mean ε₂ of the transitions between bands has a local peak of 22 at 3.3 eV. For light polarised along c, the ε₂ of the transitions between bands is already over 1 at 0.3 eV, the lowest energy that is looked at, so no onset is given. A clear window, in which it stays under 1 just above the plasmon, is looked for only where the plasmon lies under 5 eV.", "At 633 nm, depending on the polarisation, it reflects 48% across c and 44% along c, a contrast of 4 points.", "The absorption of a small sphere of it in water has no strong, clear peak between 0.5 and 5 eV, but rises to 45 μm² per μm³ by 5 eV. The sphere's plasmon needs ε₁ near −3.5 and a small ε₂.", "From 4.23 eV to 4.82 eV, ε₁ is negative for one polarisation and positive for another, and that is the widest of several such stretches. But to count as hyperbolic it has to be larger in size than ε₂ in both, and no such range is 0.05 eV wide. Within that stretch it comes nearest at 4.37 eV, where ε is −2.2 + 15i across c and 2.0 + 13i along c."]}, "run_times": {"this_property": ["r²SCAN single point with independent-particle optics (8 atoms, 784 k-points, 102 bands, k·p interpolation between the k-points): 47 s on 4 vCPUs (AMD EPYC)."]}}